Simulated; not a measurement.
{"formula": "CaMg2Au2Zn2", "space_group": "R-3m", "property": "relaxed structure and formation energy", "method": {"name": "r²SCAN", "program": "our DFT code", "known_error": "On alloys and other crystals with few anions or none in our tests, it missed measured formation enthalpies by 0.05 eV per atom and volumes by 1.5% on average. Its competing phases and elements may have used any of our builds. Put on one zero, their energies agreed within 0.13 meV per atom in nine of ten, but about one magnetic run in fifty ended in another state."}, "notes": ["A learned potential took the relaxation's first steps, and DFT finished it. No distortion of lower symmetry was looked for, except any that an order of spins or orbitals brings, so the crystal may be unstable against one.", "The values with spin–orbit coupling rest on a further run, with no atom moved. All the others leave it out. In our tests on six compounds, our DFT code and VASP differed by 0.01 eV per atom on average in the coupling's effect on the formation energy.", "The hull is built from a list of measured and predicted phases of these elements, in the same method. Most of those were relaxed by a learned potential and then loosely by DFT, which in a few left the potential's cell as it was.", "In our tests the cohesive energies of 22 transition metals missed by 0.4 eV per atom on average, and a compound carries its elements' errors in proportion.", "The states at the Fermi level are averaged over about 0.1 eV.", "Our list of phases has no other structure of this formula, so none was compared."], "structure": {"cell": {"a": 4.488, "c": 24.463}, "sites": [["Ca", "3a", 0, 0, 0], ["Mg", "6c", 0, 0, 0.1329], ["Au", "6c", 0, 0, 0.2465], ["Zn", "6c", 0, 0, 0.4135]], "relaxed_in": "r²SCAN", "before_relaxation": {"source": "a calculated one from the Alexandria database", "space_group": "R-3m", "cell": {"a": 4.521, "c": 24.849}, "sites": [["Ca", "3a", 0, 0, 0], ["Mg", "6c", 0, 0, 0.1331], ["Au", "6c", 0, 0, 0.247], ["Zn", "6c", 0, 0, 0.4123]]}}, "values": {"formation_energy_eV_per_atom": -0.495, "energy_above_hull_meV_per_atom": 28, "cohesive_energy_eV_per_atom": 2.68, "band_gap_eV": 0.0, "states_at_fermi_level_per_eV_per_atom": 0.41, "unenhanced_sommerfeld_coefficient_mJ_per_K2_per_mol_of_atoms": 0.98, "density_g_per_cm3": 7.16, "volume_Å3_per_atom": 20.32, "magnetic_order": "none", "formation_energy_with_spin_orbit_eV_per_atom": -0.514, "band_gap_with_spin_orbit_eV": 0.0, "states_at_fermi_level_with_spin_orbit_per_eV_per_atom": 0.44, "dimensions_of_bonding": 3, "is_polar": false, "nearest_neighbours_Å": {"Au–Zn": 2.6, "Mg–Au": 2.78, "Ca–Zn": 3.25}, "neighbours": {"Ca": "6 Zn at 3.25 Å, 2 Mg at 3.25 Å and 6 Au at 3.35 Å", "Mg": "4 Au (1 at 2.78 and 3 at 2.83 Å), 3 Zn at 2.90 Å, 3 Mg at 3.07 Å and 1 Ca at 3.25 Å", "Au": "3 Zn at 2.60 Å, 4 Mg (1 at 2.78 and 3 at 2.83 Å) and 3 Ca at 3.35 Å", "Zn": "3 Au at 2.60 Å, 3 Mg at 2.90 Å and 3 Ca at 3.25 Å"}, "lowest_mixture_of_other_formulas": [{"formula": "Mg5Au3", "space_group": "I4/mcm", "share_of_atoms": 0.455, "formation_energy_eV_per_atom": -0.542, "structure_is_from": "Alexandria"}, {"formula": "CaAuZn", "space_group": "Pnma", "share_of_atoms": 0.345, "formation_energy_eV_per_atom": -0.66, "structure_is_by_analogy": true}, {"formula": "CaZn5", "space_group": "P6/mmm", "share_of_atoms": 0.133, "formation_energy_eV_per_atom": -0.263, "structure_is_from": "the Materials Project"}, {"formula": "Ca4MgZn43", "space_group": "C222", "share_of_atoms": 0.067, "formation_energy_eV_per_atom": -0.207, "structure_is_by_analogy": true}], "energy_above_that_mixture_meV_per_atom": 28}, "notes_on_the_results": {"notes": ["The formation energy is relative to fcc Ca, hcp Mg, fcc Au and hcp Zn.", "No lower state came from starting with parallel spins."]}, "run_times": {"relaxation_and_ground_state": ["The learned potential PET-MAD, first guess at the structure, which DFT may not use (7 atoms): 15 s on 4 vCPUs (AMD EPYC).", "Our DFT code, r²SCAN single point, 5 runs (7 atoms): from 8 s (256 k-points, light settings) to 16 s (722 k-points) on 4 vCPUs (AMD EPYC), summing to 58 s.", "Our DFT code, r²SCAN relaxation (7 atoms, 338 k-points, 6 steps): 21 s on 4 vCPUs (AMD EPYC).", "Our DFT code, r²SCAN relaxation (7 atoms, 722 k-points, 4 steps): 9 s on 16 vCPUs (AMD EPYC).", "Our DFT code, r²SCAN single point with band energies (7 atoms, 392 k-points, bands at 180 k-points): 23 s on 4 vCPUs (AMD EPYC).", "Our DFT code, r²SCAN single point with density of states (7 atoms, 196 k-points, 1,568-point k-mesh for the density of states): 14 s on 4 vCPUs (AMD EPYC).", "Our DFT code, r²SCAN+SOC single point with density of states (7 atoms, 196 k-points, 1,568-point k-mesh for the density of states): 28 s on 16 vCPUs (AMD EPYC).", "Together these used 19 vCPU-minutes."]}}